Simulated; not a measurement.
{"formula": "C14H14I2N2O2Pt", "space_group": "P2_1/c", "property": "relaxed structure and formation energy", "method": {"name": "r²SCAN+rVV10", "program": "dft", "known_error": "On molecular and organic crystals with hydrogen in our tests, none with a Hubbard U, it put 14 formation energies 0.1 eV per atom below their measured enthalpies, and made volumes 5% too small, on average. Its competing phases and elements may have used any of our builds. Put on one zero, their energies agreed within 0.13 meV per atom in nine of ten, but about one magnetic run in fifty ended in another state."}, "notes": ["The values with spin–orbit coupling rest on a further run, with no atom moved. All the others leave it out.", "The hull is built from a list of measured and predicted phases of these elements, in the same method. Most of those were relaxed by a learned potential and then loosely by DFT, which in a few left the potential's cell as it was.", "In our tests the cohesive energies of 22 transition metals missed by 0.4 eV per atom on average, and a compound carries its elements' errors in proportion.", "The formation energy leaves out zero-point energy, which matters with so much hydrogen.", "The cohesive energy is relative to free atoms, and not to free molecules.", "An organic compound can lie far above the hull and still keep, since its bonds change only over high barriers.", "The groups are judged by their atoms' distances, and leave out bonds to metals.", "A label such as H1 counts that element's sites, in the structure's order.", "The formation energy is relative to N₂ molecules, H₂ molecules, fcc Pt, graphite, O₂ molecules and solid I₂.", "Our list of phases has no other structure of this formula, so none was compared.", "With spin–orbit coupling a gap in r²SCAN+rVV10 is usually too narrow, so it needn't be nearer the real one than the gap without."], "caution": "Some of these results are doubtful; see the notes after them.", "structure": {"cell": {"a": 4.455, "b": 16.253, "c": 11.326, "beta": 101.33}, "sites": [["N", "4e", 0.0242, 0.1164, 0.0635], ["H", "4e", 0.0042, 0.1595, 0.6725], ["H", "4e", -0.0844, 0.0939, 0.4464], ["H", "4e", 0.2083, 0.0679, 0.5684], ["H", "4e", 0.2256, 0.7278, 0.2257], ["H", "4e", 0.2079, 0.5846, 0.3023], ["H", "4e", 0.258, 0.1582, 0.9343], ["H", "4e", 0.2695, 0.0538, 0.4184], ["Pt", "2a", 0, 0, 0], ["C", "4e", 0.014, 0.2224, 0.642], ["C", "4e", 0.1055, 0.6354, 0.3419], ["C", "4e", 0.1137, 0.7152, 0.3005], ["C", "4e", 0.1544, 0.1761, 0.0093], ["C", "4e", 0.1523, 0.2422, 0.5457], ["C", "4e", 0.1646, 0.0929, 0.477], ["C", "4e", 0.2849, 0.1789, 0.4756], ["O", "4e", 0.4756, 0.1982, 0.4166], ["I", "4e", 0.3565, 0.5512, 0.6983]], "relaxed_in": "r²SCAN+rVV10", "before_relaxation": {"source": "a measured one from the Crystallography Open Database", "space_group": "P2_1/c", "cell": {"a": 4.632, "b": 16.456, "c": 11.483, "beta": 98.57}, "sites": [["N", "4e", 0.0164, 0.1154, 0.062], ["H", "4e", 0.0108, 0.1717, 0.6682], ["H", "4e", 0.0389, 0.0858, 0.4314], ["H", "4e", 0.1769, 0.0845, 0.5646], ["H", "4e", 0.2077, 0.7244, 0.2384], ["H", "4e", 0.2135, 0.5955, 0.3091], ["H", "4e", 0.2463, 0.1614, 0.9466], ["H", "4e", 0.3677, 0.062, 0.4675], ["Pt", "2a", 0, 0, 0], ["C", "4e", 0.0141, 0.2251, 0.6416], ["C", "4e", 0.1179, 0.6358, 0.3455], ["C", "4e", 0.1182, 0.713, 0.3038], ["C", "4e", 0.1508, 0.1749, 0.0096], ["C", "4e", 0.1527, 0.2453, 0.5453], ["C", "4e", 0.213, 0.0961, 0.4861], ["C", "4e", 0.2979, 0.1828, 0.4782], ["O", "4e", 0.4735, 0.2042, 0.4167], ["I", "4e", 0.3322, 0.5482, 0.6912]]}}, "values": {"formation_energy_eV_per_atom": -0.154, "energy_above_hull_meV_per_atom": 219, "cohesive_energy_eV_per_atom": 4.87, "band_gap_eV": 1.79, "gap_is_direct": true, "least_direct_gap_eV": 1.79, "density_g_per_cm3": 2.85, "volume_Å3_per_atom": 11.49, "magnetic_order": "none", "formation_energy_with_spin_orbit_eV_per_atom": -0.15, "band_gap_with_spin_orbit_eV": 1.63, "least_direct_gap_with_spin_orbit_eV": 1.63, "covalent_groups_of_non_metals_per_formula_unit": {"C7H7NO": 2}, "dimensions_of_bonding": 0, "is_polar": false, "nearest_neighbours_Å": {"H–C": 1.08, "C–O": 1.22, "N–C": 1.34, "C–C": 1.38, "N–Pt": 2.02, "Pt–I": 2.62}, "neighbours": {"N": "2 C at 1.34 and 1.35 Å (119° apart) and 1 Pt at 2.02 Å", "H1, H2, H3, H4, H5, H6 and H7": "1 C at 1.08 to 1.10 Å", "Pt": "2 N at 2.02 Å (180° apart) and 2 I at 2.62 Å [PtN₂I₂ square]", "C1 and C3": "1 H at 1.08 Å and 2 C at 1.38 to 1.39 Å (C–C–C 119°)", "C2 and C4": "1 H at 1.08 Å, 1 N at 1.34 to 1.35 Å and 1 C at 1.38 to 1.39 Å (N–C–C 122°)", "C5": "3 C (2 at 1.39 and 1 at 1.49 Å)", "C6": "3 H (2 at 1.09 and 1 at 1.10 Å) and 1 C at 1.50 Å", "C7": "1 O at 1.22 Å and 2 C at 1.49 and 1.50 Å", "O": "1 C at 1.22 Å", "I": "1 Pt at 2.62 Å"}, "shortest_distances_of_other_pairs_Å": {"Pt–C": 2.93}, "lowest_mixture_of_other_formulas": [{"formula": "C", "share_of_atoms": 0.386}, {"formula": "NH4I", "space_group": "P4/nmm", "share_of_atoms": 0.343, "formation_energy_eV_per_atom": -0.499, "structure_is_from": "the Materials Project"}, {"formula": "H2O", "space_group": "R-3", "share_of_atoms": 0.171, "formation_energy_eV_per_atom": -1.067, "structure_is_from": "the Materials Project"}, {"formula": "CH4", "space_group": "I-43m", "share_of_atoms": 0.071, "formation_energy_eV_per_atom": -0.258, "structure_is_from": "the Materials Project"}, {"formula": "Pt", "share_of_atoms": 0.029}], "energy_above_that_mixture_meV_per_atom": 219}, "measured": ["Measured at 292 K: a = 4.632 Å, b = 16.456 Å, c = 11.483 Å and β = 98.57° (Acta Crystallographica C, 2006; COD 2015682). The relaxed volume is 7.1% smaller. In the measured cell, the relaxed fractional coordinates put every atom but H within 0.24 Å of its measured place, and every H within 0.69 Å. A measured place of H is often rough, above all where it was found with X-rays, which hardly see H and put it too near the atom that it is bonded to."], "notes_on_the_results": {"notes": ["DFT reaches this structure both by itself and after a learned potential has taken the relaxation's first steps. No distortion of lower symmetry was looked for, except any that an order of spins or orbitals brings, so the crystal may be unstable against one.", "Its volume ends 7% smaller than in the measured structure from which it began. The calculation leaves out thermal and zero-point expansion.", "The strongest bonds, judged by their lengths, form separate PtC₁₄O₂N₂H₁₄I₂ groups, and the shortest contact between those is H–O at 2.33 Å. Between atoms other than H it is C–O at 3.16 Å.", "No moments survive from a start with parallel spins.", "The band gap is direct, at Γ.", "Its band edges weren't searched for again with spin–orbit coupling, so its gap with that may be too wide.", "In our tests on crystals of molecules, so narrow a gap in r²SCAN+rVV10 was typically 25 to 40% narrower than HSE06's."]}, "run_times": {"relaxation_and_ground_state": ["The learned potential PET-MAD, first guess at the structure, which DFT may not use (70 atoms): 46 s on 4 vCPUs (AMD EPYC).", "r²SCAN+rVV10 single point, 3 runs (70 atoms): from 7 s (8 k-points) to 68 s (12 k-points, spin-polarised) on 16 vCPUs, summing to 2.0 min.", "r²SCAN+rVV10 relaxation, 4 runs (70 atoms): from 30 s (12 k-points, 2 steps) to 69 s (12 k-points, 13 steps) on 16 vCPUs (Intel Xeon), summing to 2.9 min.", "r²SCAN+rVV10 single point with band energies, 2 runs (70 atoms, 12 k-points): 19 s (bands at 5 k-points) and 55 s (bands at 40 k-points) on 16 vCPUs (Intel Xeon).", "r²SCAN+rVV10+SOC single point with band energies (70 atoms, 8 k-points, bands at 11 k-points): 66 s on 16 vCPUs (Intel Xeon).", "Together these used 2.0 vCPU-hours."]}}